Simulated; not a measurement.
{"formula": "BeCdSn2As4", "space_group": "I-42m", "property": "band gap", "method": {"name": "HSE06, without phonons or spin–orbit coupling, but for the values that name the coupling", "program": "dft"}, "notes": ["The change that spin–orbit coupling makes to the gap is from HSE06 made self-consistent with it.", "In our tests on 16 gaps under 4 eV, HSE06 with the coupling was 0.2 eV narrower than measured on average, and it can be 1 eV narrower in an ionic crystal.", "Coordinates of k are in the reciprocal axes of the conventional cell.", "The remaining notes are on the crystal's structure and ground state.", "The ground state's two gaps alone don't show whether spin–orbit coupling has inverted the bands."], "values": {"band_gap_eV": 0.67, "gap_type": "direct", "valence_top_at": "Γ", "conduction_bottom_at": "Γ", "least_direct_gap_eV": 0.67, "band_gap_with_spin_orbit_eV": 0.55, "least_direct_gap_with_spin_orbit_eV": 0.55}, "structure": {"cell": {"a": 5.879, "c": 11.437}, "sites": [["Be", "2a", 0, 0, 0], ["Cd", "2b", 0, 0, 0.5], ["Sn", "4d", 0, 0.5, 0.25], ["As", "8i", 0.2242, 0.2242, 0.1114]], "relaxed_in": "r²SCAN+rVV10", "starting_structure": "a calculated one from the Alexandria database"}, "ground_state": {"method": "r²SCAN+rVV10", "program": "dft", "energy_above_hull_meV_per_atom": 10, "band_gap_eV": 0.33, "band_gap_with_spin_orbit_eV": 0.22, "magnetic_order": "none"}, "notes_on_the_results": {"notes": ["The conduction bands are as low at the zone-boundary point k = (0.5, 0.5, 0), to within 0.01 eV."], "on_the_method": {"known_error": "In our tests on 27 semiconductors to which it gave under 1 eV, HSE06 missed the measured gap by 0.2 eV on average."}}, "run_times": {"this_property": ["HSE06 single point with band energies (8 atoms, 75 k-points, bands at 1 k-point): 34 s on 16 vCPUs (AMD EPYC).", "HSE06+SOC single point with band energies, 2 runs (8 atoms, 75 k-points): 2.9 min (bands at 1 k-point) and 4.4 min (bands at 3 k-points) on 32 vCPUs (Intel Xeon).", "Together these used 4.0 vCPU-hours."]}}